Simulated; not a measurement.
{"formula": "BaCo2(PO4)2", "space_group": "P-3", "property": "Bader charges", "method": {"name": "r²SCAN+U (U = 2.3 eV on Co), with Bader's analysis of the density", "program": "our DFT code", "known_error": "In our tests on over 100 crystals, our DFT code's and VASP's mean charges of an element differed by 0.01 e in the median, and by about 0.3 e at most, in perchlorates, where our DFT code's match a calculation with all the electrons."}, "notes": ["A Bader charge is not an oxidation state: in a salt it's usually smaller, and in an alloy it also counts how the atoms share the space.", "Our own script averages the atoms' charges, and gives any maximum of the density on a bond between two like atoms of a non-metal or metalloid to those atoms.", "The remaining notes are on the crystal's structure and ground state.", "A real form can lie above another if it is made at high pressure or temperature. DFT can also misrank two forms, as r²SCAN puts rutile above anatase, and hcp Co above bcc.", "In our tests on oxides, the gap in r²SCAN with a U missed measured ones by 0.5 eV on average, and was about as often too wide as too narrow.", "r²SCAN+U can choose the wrong magnetic order, or give one to a crystal that really has none."], "caution": "The crystal's structure or ground state is in some doubt; see the notes after the results.", "structure": {"cell": {"a": 5.341, "c": 8.11}, "sites": [["Ba", "1a", 0, 0, 0], ["Co", "2d", "1/3", "2/3", 0.3083], ["P", "2d", "1/3", "2/3", 0.7287], ["O", "2d", "1/3", "2/3", 0.5432], ["O", "6g", 0.0381, 0.4302, 0.7979]], "relaxed_in": "r²SCAN+U (U = 2.3 eV on Co)", "starting_structure": "a calculated one from the Materials Project"}, "values": {"mean_charges_e": {"Ba": 1.72, "Co": 1.44, "P": 3.88, "O": -1.55}, "mean_basin_volumes_Å3": {"Ba": 25.6, "Co": 11.8, "P": 2.8, "O": 16.9}}, "ground_state": {"method": "r²SCAN+U", "program": "our DFT code", "energy_above_hull_meV_per_atom": 24, "magnetic_order": "antiferromagnetic"}, "notes_on_the_results": {"notes": ["The basins leave out 5% of the cell, where the density is under 0.001 electrons per bohr³.", "The remaining notes are on the crystal's structure and ground state.", "The crystal lies 24 meV per atom above another structure of this formula, a measured one (COD 2007824) in space group R-3."]}, "run_times": {"this_property": ["Our DFT code, r²SCAN+U single point with Bader charges (13 atoms, 192 k-points, spin-polarised): 26 s on 16 vCPUs (AMD EPYC)."]}}